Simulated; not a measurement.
{"formula": "Sn(IO3)4", "space_group": "P-1", "property": "point defect", "of": {"defect": "interstitial O"}, "method": {"name": "r²SCAN+rVV10 supercell at one k-point, searched from several starting structures in PBEsol, relaxed in VASP, given its energies by single points in our DFT code, corrected for its size, and set against HSE06's band edges", "program": "VASP 6.6.1 for the supercells' structures, with our DFT code for their energies, our DFT code for the band edges and the permittivity, and pydefect 0.10.1 for the correction", "known_error": "This sort of defect wasn't checked systematically, but donors' levels deeper than 0.1 eV were 0.4 eV from measured ones on average, and anion vacancies' 0.6 eV; formation energies were 0.5 eV off for Schottky and Frenkel pairs, nearly all in halides, and a like calculation of neutral oxygen vacancies was 0.8 eV off. All those tests but the oxygen vacancies' had VASP's energies for the supercells, and not our DFT code's. The cells weren't relaxed again in our DFT code, which would usually change the energies only slightly. A capture's relaxation and emission peak are more sensitive to that."}, "notes": ["Charges from +4 to −2 were calculated, in a supercell of 68 atoms whose images lie 10.3 Å apart. There, at one mean-value k-point, away from Γ, VASP relaxed 23 defect structures with PBEsol, and then, with r²SCAN+rVV10, the best at each charge that the defect held. A relaxation stops, often at its first step in the second functional, once it is predicted to gain under 4 meV more in the first or 8 meV in the second, and that gain is counted. One that runs out of steps may have up to 50 meV left. The size correction (after Kumagai and Oba) uses a static permittivity of 8.3 to 13.5 by axis.", "The remaining notes are on the crystal's structure and ground state.", "The gap in r²SCAN+rVV10 is typically 20 to 30% too narrow, by our tests."], "caution": "Some of these results are doubtful; see the notes after them.", "structure": {"cell": {"a": 5.054, "b": 6.196, "c": 8.338, "alpha": 88.43, "beta": 88.81, "gamma": 89.26}, "sites": [["Sn", "1a", 0, 0, 0], ["I", "2i", 0.0142, 0.2946, 0.6544], ["I", "2i", 0.4969, 0.2293, 0.2598], ["O", "2i", 0.1435, 0.2515, 0.8605], ["O", "2i", 0.1585, 0.563, 0.6209], ["O", "2i", 0.2143, 0.0563, 0.2], ["O", "2i", 0.2672, 0.1377, 0.5533], ["O", "2i", 0.3057, 0.7996, 0.9261], ["O", "2i", 0.3479, 0.4818, 0.2094]], "relaxed_in": "r²SCAN+rVV10", "starting_structure": "a measured one from the Crystallography Open Database"}, "values": {"host_band_gap_eV": 4.21, "stable_charges": null, "transition_levels": [{"charges": "+3/+2", "above_valence_band_eV": null, "below_conduction_band_eV": null}, {"charges": "+2/+1", "above_valence_band_eV": null, "below_conduction_band_eV": null}, {"charges": "+1/0", "above_valence_band_eV": 1.79, "below_conduction_band_eV": 2.42}, {"charges": "0/-2", "above_valence_band_eV": 2.21, "below_conduction_band_eV": 2.0}], "formation_energy_with_fermi_level_at_valence_band_top_eV": {"+4": null, "+3": -1.61, "+2": null, "+1": -0.11, "0": 1.68, "-2": 6.1}, "formation_energy_with_fermi_level_in_mid_gap_eV": 1.68, "growth_for_these_energies": {"chemical_potentials_from_elements_at_0_K_eV": {"O": 0.0}, "in_equilibrium_with": ["solid I₂O₅ from the Materials Project"]}, "unpaired_electrons": {"+3": 1, "+2": 0, "+1": 1, "0": 0, "-2": 0}, "capture_of_a_carrier": {"charge_before": 1, "captures": "electron", "zero_phonon_line_eV": 2.42, "relaxation_energy_eV": 1.15, "mean_phonon_energy_meV": null, "huang_rhys_factor": null, "classical_barrier_to_nonradiative_capture_eV": null, "emission_peak_if_radiative_eV": 1.27, "emission_width_at_300_K_eV": 0.7}}, "ground_state": {"method": "r²SCAN+rVV10", "program": "our DFT code", "energy_above_hull_meV_per_atom": 4, "magnetic_order": "none"}, "notes_on_the_results": {"notes": ["Aligned by the mean electrostatic potential, HSE06's valence-band top lies 0.60 eV below r²SCAN+rVV10's, and its conduction-band bottom 0.29 eV above r²SCAN+rVV10's, whose gap is 3.32 eV with the supercell's settings. These values leave out spin–orbit coupling, which narrows the ground state's gap by 0.04 eV. Unless it is said below, a deep level stays put while those edges move, so its depth changes by that edge's shift.", "The formation energies and levels are from single points in our DFT code with r²SCAN+rVV10, at the same k-point, on the structures that VASP relaxed: the perfect cell's and the defect's at charges of +4, +3, +2, +1, 0, −1 and −2. The elements' energies are our DFT code's too, as the chemical potentials are. The structures, the spins, the orbitals that decide which states count, the trapped hole's binding and the relaxation that follows a capture are VASP's. So are r²SCAN's own gap and band edges above, and the energy by which the perfect crystal traps a carrier, which therefore compares only roughly with the energies here.", "The level (0/−2) is where those two charges cross, but the charge −1 may be stable between them, since the search for a trapped hole found only one that has at most a quarter of its orbital on any one atom, and whose depth this method can't give. Such a carrier can still be a small polaron that one atom shares with its neighbours. By r²SCAN or r²SCAN+rVV10, with the self-interaction taken out, most that we examined had over two thirds of their orbital on seven atoms. The charge of 0 may not be stable at all, since the state at a charge of −1 may lie lower.", "At a charge of −2, it has 1 I at 1.78 Å, and one O atom has moved 1.0 Å away from it. At a charge of 0, it has 1 O at 1.44 Å, and one O atom has moved 0.8 Å away from it. At a charge of +1, with one unpaired electron and 86% of the atoms' spin on two O, it has 1 O at 1.34 Å. At a charge of +3, with one unpaired electron and 81% of the atoms' spin on two O, it has 2 O at 1.34 to 1.42 Å, and one O atom has moved 1.0 Å towards it.", "At a charge of +4 it or the atoms near it can rearrange, but the best such structure that was found didn't come out stable: it has 2 O at 1.31 to 1.34 Å, and 2 I atoms have moved 0.8 to 1.0 Å away from it.", "By these energies the crystal can't form from I₂ and O₂ at 1000 K and 1 bar (−1.06 eV for I and −1.10 eV for O), so, of the growths that its competing phases allow, the one that needs the least of those gases is taken, whether or not it is the best. These energies put the crystal 4 meV per atom above its competing phases of other formulas, which is within the functional's error, so it is taken as level with them, which narrows the chemical potentials' range or fixes them.", "At a charge of +1 the defect can capture an electron from the conduction-band bottom, which frees 2.42 eV. The atoms then move, and give 1.15 eV to phonons, so the emission peaks at 1.27 eV. Of that relaxation, 0.27 eV is the correction for the cell's size, mostly for the ions' polarisation beyond it. The motion and its forces are only those within the cell. By the forces that set off that motion, the phonons' mean energy is 66 meV, and so the Huang–Rhys factor is 17. That makes the band 0.65 eV wide at half its height in the cold, and 0.70 eV at 300 K. The two states' parabolas cross 0.35 eV up, which is the classical barrier to capture without light. Any error in HSE06's gap passes into these energies. The atoms' path between the two charges isn't known, so the phonons' energy, the Huang–Rhys factor and the barrier can't be trusted. The electron is taken from its band's edge, though by this method it first traps itself in this crystal, by 0.72 eV, which would lower the zero-phonon line by as much. In our tests in GaN, this method's emission peaks were 0.15 to 0.9 eV too low.", "These further numbers aren't settled. A state at a charge of −1 isn't counted, since a carrier might trap itself more deeply. If it is counted, then by r²SCAN+rVV10's own states, at +4, +3, +2, +1, 0, −1 and −2, the metastable (−1/−2) lies 2.05 eV above the valence-band top. At a charge of −1 the search for a trapped hole found one that is bound by 2.09 eV, but only 23% of it lies on its leading atom. The distortion that traps the hole costs 1.13 eV, so that its light would peak at 0.99 eV.", "The closed shell at a charge of +2 came out unstable beside a stable open one, from whose structure it wasn't started. So a lower form or spin of it may have been missed, and its energy and levels aren't settled.", "These numbers aren't settled, and are only for information. The charges that came out stable are +3, +1, 0 and −2. With the Fermi level at the valence-band top, the formation energy came out at −0.47 eV at a charge of +2. Counted from the valence-band top, the runs put the level (+3/+1) at 0.75 eV.", "With the Fermi level near enough to the valence-band top, or less than 1.16 eV below the conduction-band bottom, its energy may be below zero, and if so it would form until it had pushed the Fermi level back.", "The size correction reaches 2.1 eV, so the energy at a charge of +4 is less sure. Its structure at a charge of +2 isn't described here, and may differ by bonds that are broken or made. Each charge's spin was chosen at a k-point that splits degenerate levels, and in PBEsol unless another came close there, so a higher one may be the true one. Only its likeliest places were calculated, so a lower one may have been missed. Only the nearest neighbours are listed, so longer bonds may be left out. HSE06 often makes so wide a gap too narrow, by a few tenths of an eV or, in the widest, by over 2 eV, so levels may lie further from one edge or both than is given, and one just inside the true gap may be missed. The edges' error also passes into the formation energies of charged states, and of those with a shallow or localised carrier.", "At one or more charges, the potentials at the distant atoms, on which the correction for the supercell's size is aligned, disagree among themselves. So that correction is unusually uncertain there, and the values that it's likeliest to spoil aren't given."]}, "run_times": {"this_property": ["Our DFT code, r²SCAN single point (17 atoms, 36 k-points): 15 s on 4 vCPUs (AMD EPYC).", "Our DFT code, r²SCAN single point (17 atoms, 144 k-points): 12 s on 16 vCPUs (AMD EPYC).", "Our DFT code, r²SCAN single point with band energies, 3 runs (17 atoms, 36 k-points): from 8 s (bands at 30 k-points) to 17 s (bands at 131 k-points) on 16 vCPUs (AMD EPYC), summing to 35 s.", "Our DFT code, HSE06 single point with band energies (17 atoms, 24 k-points, bands at 5 k-points): 77 s on 16 vCPUs (AMD EPYC).", "Our DFT code, r²SCAN single point with band energies (17 atoms, 72 k-points, bands at 4 k-points): 8 s on 16 vCPUs (AMD EPYC).", "Our DFT code, r²SCAN DFPT Γ-point phonons, permittivity and Born charges with their ground state (17 atoms, 36 k-points, further k-points of its own for the field's response): 36 s on 16 vCPUs (AMD EPYC).", "pydefect, finite-size charge corrections, 34 runs: 2 to 4 s each on 4 vCPUs, summing to 81 s.", "Our DFT code, r²SCAN+rVV10 single point, 8 runs (1 k-point): from 16 s (69 atoms, charged cell) to 98 s (69 atoms, spin-polarised, charged cell) on 4 vCPUs (Intel Xeon), summing to 6.1 min.", "Our DFT code, r²SCAN+rVV10 single point with band energies (17 atoms, 72 k-points, bands at 4 k-points): 79 s on 4 vCPUs (Intel Xeon).", "Its runs, timed or not, include those on the perfect crystal, and any on an element, but not those behind its hull of competing phases."]}}